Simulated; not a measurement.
{"formula": "Rb2U3HfO12", "space_group": "R-3m", "property": "band gap", "method": {"name": "HSE06, without phonons or spin–orbit coupling, but for the values that name the coupling", "program": "dft", "known_error": "In our three tests on gaps that end in an empty f level, HSE06 without spin–orbit coupling lay 0 to 1.1 eV above the measured optical gap."}, "notes": ["The change that spin–orbit coupling makes to the gap is from HSE06 made self-consistent with it.", "Coordinates of k are in the reciprocal axes of the conventional cell."], "structure": {"cell": {"a": 7.905, "c": 18.475}, "sites": [["Rb", "6c", 0, 0, 0.3722], ["U", "9d", 0.5, 0, 0.5], ["Hf", "3a", 0, 0, 0], ["O", "18h", 0.1253, 0.8747, 0.9371], ["O", "18h", 0.1278, 0.8722, 0.191]], "relaxed_in": "r²SCAN", "starting_structure": "a calculated one from the Alexandria database"}, "values": {"band_gap_eV": 3.72, "gap_type": "indirect, but nearly direct", "valence_top_at": "Γ", "conduction_bottom_at": "zone-boundary point k = (0, 0, 1.5)", "least_direct_gap_eV": 3.74, "least_direct_gap_at": "Γ", "band_gap_with_spin_orbit_eV": 3.19, "gap_type_with_spin_orbit": "indirect", "least_direct_gap_with_spin_orbit_eV": 3.24}, "ground_state": {"method": "r²SCAN", "program": "dft", "energy_above_hull_meV_per_atom": 40, "band_gap_eV": 2.09, "band_gap_with_spin_orbit_eV": 1.64, "magnetic_order": "none"}, "run_times": {"this_property": ["HSE06 single point with band energies, 2 runs (18 atoms): 22 s (16 k-points, bands at 1 k-point) and 93 s (3×3×3 k-mesh, bands at 5 k-points) on 16 vCPUs.", "HSE06+SOC single point with band energies (18 atoms, 16 k-points, bands at 1 k-point): 1.7 min on 32 vCPUs (AMD EPYC).", "Together these used 85 vCPU-minutes."]}}